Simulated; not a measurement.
{"formula": "Cs2AgHgCl5", "space_group": "Cmc2_1", "property": "electric field gradients and quadrupole couplings", "method": {"name": "r²SCAN+rVV10", "program": "dft", "known_error": "These runs use's own PAW data, which differ from the ground state's."}, "notes": ["The gradients are for atoms at rest. Vzz is the tensor's principal value of largest size. A coupling is the size of eQVzz/h, for the isotope's tabulated quadrupole moment Q (Stone, IAEA, INDC(NDS)-0833, 2021). A site's number counts its element's sites in the structure's order.", "Spin–orbit coupling is left out, which can move the gradients at and beside Hg. In our tests it moved some heavy elements' by next to nothing, and Bi's in Bi₂Se₃ by over half.", "We haven't compared a gradient at Hg with measurement, so the known error doesn't cover it.", "The remaining notes are on the crystal's structure and ground state.", "r²SCAN+rVV10 puts Cu's and Ag's filled d levels too high, so such a compound's gap is typically 1 to 2 eV too narrow, and can close."], "caution": "Some of these results are doubtful; see the notes after them.", "values": {"sites": {"Cs1": {"Vzz_1e21_V_per_m2": -8.13, "asymmetry": 0.22, "isotope": "133Cs", "quadrupole_coupling_size_MHz": 0.674, "highest_NQR_line_MHz": 0.144}, "Cs2": {"Vzz_1e21_V_per_m2": -3.45, "asymmetry": 0.35, "isotope": "133Cs", "quadrupole_coupling_size_MHz": 0.286, "highest_NQR_line_MHz": 0.061}, "Ag": {"Vzz_1e21_V_per_m2": 8.42, "asymmetry": 0.79}, "Hg": {"Vzz_1e21_V_per_m2": -21.0, "asymmetry": 0.66, "Vzz_axis": "towards a neighbouring Cl", "isotope": "201Hg", "quadrupole_coupling_size_MHz": 196, "highest_NQR_line_MHz": 105}, "Cl1": {"Vzz_1e21_V_per_m2": 7.74, "asymmetry": 0.84, "isotope": "35Cl", "quadrupole_coupling_size_MHz": 15.3, "highest_NQR_line_MHz": 8.49}, "Cl2": {"Vzz_1e21_V_per_m2": -7.74, "asymmetry": 0.88, "isotope": "35Cl", "quadrupole_coupling_size_MHz": 15.3, "highest_NQR_line_MHz": 8.59}, "Cl3": {"Vzz_1e21_V_per_m2": 3.96, "asymmetry": 0.3, "isotope": "35Cl", "quadrupole_coupling_size_MHz": 7.83, "highest_NQR_line_MHz": 3.97}, "Cl4": {"Vzz_1e21_V_per_m2": 15.1, "asymmetry": 0.09, "isotope": "35Cl", "quadrupole_coupling_size_MHz": 29.8, "highest_NQR_line_MHz": 14.9}, "Cl5": {"Vzz_1e21_V_per_m2": 8.61, "asymmetry": 0.14, "isotope": "35Cl", "quadrupole_coupling_size_MHz": 17.0, "highest_NQR_line_MHz": 8.53}}}, "structure": {"cell": {"a": 4.335, "b": 19.416, "c": 13.459}, "sites": [["Cs", "4a", 0, 0.1149, 0], ["Cs", "4a", 0, 0.1348, 0.3902], ["Ag", "4a", 0, 0.4431, 0.256], ["Hg", "4a", 0, 0.21, 0.6788], ["Cl", "4a", 0, 0.0773, 0.655], ["Cl", "4a", 0, 0.2868, 0.0505], ["Cl", "4a", 0, 0.3082, 0.3178], ["Cl", "4a", 0, 0.3385, 0.6936], ["Cl", "4a", 0, 0.4952, 0.9162]], "relaxed_in": "r²SCAN+rVV10", "starting_structure": "a calculated one from the Alexandria database"}, "ground_state": {"method": "r²SCAN+rVV10", "program": "dft", "energy_above_hull_meV_per_atom": 39, "magnetic_order": "none"}, "notes_on_the_results": {"notes": ["Where the asymmetry is near 1, Vzz's sign and axis say little."]}, "run_times": {"this_property": ["r²SCAN+rVV10 single point with electric field gradients (18 atoms, 80 k-points): 91 s on 4 vCPUs (Intel Xeon)."]}}